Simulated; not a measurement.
{"formula": "CaPtSi", "space_group": "Pnma", "property": "optical response and colour of a metal", "method": {"name": "r²SCAN", "program": "dft", "known_error": "In our tests on 21 metals, its reflectance near 633 nm missed the measured one by 4 percentage points in the median, but by 19 to 28 in copper, TiN and AuAl₂, and in an earlier test by 38 in VN."}, "notes": ["The spectrum is that of independent particles, without local fields or spin–orbit coupling. The free electrons' damping isn't calculated, but taken as 0.1 eV. The transitions between bands are smeared by 0.1 eV, and their lifetimes, which would smooth peaks and dips, are left out.", "A reflectance is a flat surface's at normal incidence, and the colour is that of its mirror reflection in daylight. They and ε are means over polarisations. The film is free-standing and has that mean ε, and the sunlight is AM1.5G. The sphere is far smaller than the wavelength, and a value for a range is a mean over photon energy. The dip is the lowest clear local minimum from 390 to 750 nm, and its place is only rough.", "The lowest plasmon is taken as the first energy at which ε₁ rises through zero with an ε₂ under 2, or under 5 if that zero is sharp. The strongest peak of energy loss can lie far higher. Over 8 eV ε₁ often grazes zero, so the plasmon can be many eV wide, and another zero could have counted. Its energy hasn't been tested against measurement.", "The remaining notes are on the crystal's structure and ground state.", "A real form can lie above another if it is made at high pressure or temperature. DFT can also misrank two forms, as r²SCAN puts rutile above anatase, and hcp Co above bcc."], "values": {"unscreened_plasma_energy_of_free_electrons_eV": 4.22, "least_unscreened_plasma_energy_over_polarisations_eV": 3.47, "polarisation_of_plasmon_and_onset": "along b", "lowest_plasmon_eV": 15.54, "interband_onset_eV": null, "reflectance_percent": {"450 nm": 34, "550 nm": 51, "633 nm": 58, "650 nm": 60}, "permittivity_at_633_nm": {"ε1": -5.3, "ε2": 9.5}, "dip_in_reflectance": {"wavelength_nm": 450, "reflectance_percent": 34}, "interband_ε2": {"0.5 eV": 55, "0.75 eV": 44, "1 eV": 30, "1.25 eV": 24, "1.5 eV": 19, "2 eV": 9.0, "3 eV": 10, "5 eV": 5.9}, "plasmonic_quality_−ε1/ε2_at_633_nm": 0.55, "colour_CIELAB": {"L*": 76, "a*": 1, "b*": 17, "C*": 17}, "sunlight_absorbed_by_an_opaque_piece_percent": 42, "daylight_through_a_10_nm_film_percent": 45, "width_of_hyperbolic_range_eV": 0.0, "absorption_of_a_small_sphere_in_water_um2_per_um3": {"400 to 700 nm": 25, "700 to 1350 nm": 6.0}, "mean_interband_ε2_from_800_to_2500_nm": 34}, "structure": {"cell": {"a": 7.144, "b": 4.355, "c": 7.184}, "sites": [["Ca", "4c", 0.0061, 0.25, 0.1882], ["Pt", "4c", 0.3099, 0.25, 0.9027], ["Si", "4c", 0.1738, 0.25, 0.5821]], "relaxed_in": "r²SCAN", "starting_structure": "a calculated one from the Materials Project"}, "ground_state": {"method": "r²SCAN", "program": "dft", "energy_above_hull_meV_per_atom": 61, "magnetic_order": "none"}, "notes_on_the_results": {"notes": ["The free electrons' plasma energy is 4.22 eV (3.5 along a, 5.0 along b and 4.0 along c). The plasmon is given for light polarised along b, where the crystal conducts best. That polarisation's ε₁ first rises through zero at 2.65 eV, but with an ε₂ of 5.1 that is too damped to count as a plasmon. The lowest zero that is sharp, or has little loss, is the plasmon at 15.54 eV.", "Up to 8 eV, the mean ε₂ of the transitions between bands has a local peak of 10 at 3.1 eV. For light polarised along b, the ε₂ of the transitions between bands is already over 1 at 0.3 eV, the lowest energy that is looked at, so no onset is given. A clear window, in which it stays under 1 just above the plasmon, is looked for only where the plasmon lies under 5 eV.", "At 633 nm, by axis, ε is 0.15 + 11i along a, −8.8 + 8.0i along b and −7.2 + 9.2i along c. Depending on the polarisation, it reflects 44% along a, 68% along b and 62% along c, a contrast of 24 points.", "Between 0.5 and 5 eV, a small sphere of it in water absorbs with its most prominent peak at 2.44 eV, where its cross-section for each volume is 37 μm² per μm³ and ε is −2.5 + 4.9i for the polarisation that absorbs most. By 5 eV that cross-section has risen further, to 53. The sphere's plasmon needs ε₁ near −3.5 and a small ε₂.", "From 3.07 eV to 4.67 eV, ε₁ is negative for one polarisation and positive for another, and that is the widest of several such stretches. But to count as hyperbolic it has to be larger in size than ε₂ in both, and no such range is 0.05 eV wide. Within that stretch it comes nearest at 3.33 eV, where ε is −2.3 + 9.9i along a, 1.9 + 7.7i along b and 0.78 + 10i along c.", "The remaining notes are on the crystal's structure and ground state.", "The crystal lies 61 meV per atom above another structure of this formula, one from the Materials Project in space group P2_13."]}, "run_times": {"this_property": ["r²SCAN single point with independent-particle optics (12 atoms, 300 k-points, 106 empty bands): 37 min on 4 vCPUs (AMD EPYC)."]}}